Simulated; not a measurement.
{"subject": "A step of wet etching: the Si–N bond of Si(NHSiH₃)(NH₂)₂–NHSiH₃, attacked in water by water, helped by H₃PO₄, with 3 further water molecules", "context": "The cluster is a free molecule that stands for one site of silicon nitride, with no lattice to hold it. The etchant is met in hot phosphoric acid. Clusters and etchants are crossed systematically, so this needn't be a workable etch, and one step's rate isn't a film's etch rate.", "cluster_smiles": "N[Si:1](N)(N[SiH3])[NH:2][SiH3]", "etchant_smiles": "[OH2:3].OP(O)(O)=O", "numbered_atoms": "1 is the centre, 2 leaves it, and 3 or an atom like it attacks. Protons on N, O, S and halogens are free to move, so the names are of the starting forms.", "total_charge": 0, "method": {"search": "A learned potential (OrbMol-v2), with a correction for the solvent that we fitted to DFT, searched at random for the complexes, intermediates and saddles, with protons passing directly or by way of the other molecules. It kept only paths on which the named etchant breaks the named bond, though a water may bind the centre too, and which leave the cluster's other bonds whole. So an attack by another of the molecules, on another bond or on a capping group may be faster. Most of that search ran on a quicker network that we taught to copy the potential, which then refined the lowest. All structures are closed shells, so no path by way of radicals, or of the solid's own electrons and holes, was searched.", "structures_and_vibrations": "B3LYP-D4 in PySCF, in a C-PCM continuum of water with SMD's radii (but at least 2 Å for metals), then converged the lowest candidates, followed each saddle downhill to both its ends by relaxations in short steps, and gave the vibrations, by differences of its forces. Its basis is def2-SVP on H to F, and def2-TZVP on heavier atoms without the main groups' f functions, with diffuse functions on N, chalcogens and halogens. Every structure, vibration and energy here is from DFT or beyond. ", "energies": "Final energies are single points by PySCF, in the def2-TZVPD basis with density fitting, in SMD's continuum of water at 25 °C, with SMD18's radii for Br and I and at least 2 Å for each metal. Elements past Kr have def2's scalar-relativistic core potentials, and there is no other relativity, no spin–orbit coupling and no counterpoise correction. The second continuum is C-PCM, with 1.2 times the van der Waals radii (1.32 Å for H, and at least 2.4 Å for metals) and no surface tensions. The values in a vacuum are on the same structures. There most ions with two or more negative charges don't bind their last electrons, which only the basis holds in. CCSD(T) is a composite estimate of its basis limit in a vacuum, with ωB97M-V's solvation energy added: Hartree–Fock in quadruple zeta, MP2's correlation extrapolated from triple and quadruple zeta (both by PySCF), and Psi4's DLPNO-CCSD(T) less its local MP2 in triple zeta, with its normal cut-offs, but for a tight one on pairs and looser ones on triples. The bases are jun-cc-pV(n+d)Z for H, B to F and Al to Cl, cc-pwCVnZ for the d block, and aug-cc-pwCVnZ less its highest diffuse shell for the heavier p block, with core potentials from Cu on. The d block's outer cores and the heavier p block's d shells are correlated, and other cores are frozen. On 14 small reactions of ours, the local approximation was 0.014 eV (0.6% of their mean size) from canonical CCSD(T) on average, and at most 0.04 eV (3%), and bound every complex a little too weakly.", "charges_and_bond_orders": "Charges, Wiberg's bond orders (both in intrinsic atomic orbitals) and frontier levels are ωB97M-V's in SMD. Atoms are numbered by their lines in that point's own structure, and angles are in degrees.", "free_energies": "A free energy adds to each method's energy the zero-point and thermal terms of a rigid rotor and harmonic oscillator, with Grimme's free-rotor entropy for soft modes, at 1 mol/L. Each state is the lowest arrangement that was found for it, with no symmetry number or entropy of conformers, so values are for one bond. Changes of conformer and of hydrogen bonds, the moves of protons away from an intermediate's centre or within the reactants' and products' complexes, and a metal's uptake of water are all taken to be fast.", "barriers_and_rates": "The barrier is the largest rise in free energy along the path, from the separate reactants, their complex, or any intermediate that is reached before that rise's top. B3LYP-D4, with estimated thermal terms, judges which minima off the path are so reached. But where such a minimum seemed deep enough to raise the barrier, and its way in lay within about 30 kJ/mol of that top, ωB97M-V at 25 °C settles it for all methods. Every method's barrier is along the path that is lowest by ωB97M-V, which needn't be its own lowest. Rates are Eyring's, with no tunnelling or recrossing. The continuum is that of pure water at 25 °C at every temperature, which is a rough stand-in for a hot or concentrated bath, and its own entropy is counted in the energy. Bringing molecules together costs a gas's entropy here, so a barrier from the separate reactants probably grows too fast with temperature, by roughly 15 kJ/mol in 100 K, and these rates give no reliable activation energy."}, "known_errors": "These calculations missed their check against measurements, in every method. On 31 measured rates of molecules in water, ωB97M-V's barriers are 13 kJ/mol (17%) off on average, which is over a hundredfold in rate. It orders 49 of 53 clearly different pairs of molecules' rates rightly, but its differences are about as far off as the measured ones are large. Against 19 etch rates of Si, Ge and their compounds, each taken as one site's barrier, it's 27 kJ/mol (30%) off, and orders only 16 of 21 clear pairs rightly, so it doesn't predict selectivities. Its 22 activation energies are 30 kJ/mol (51%) too low on average. No molecule tested an oxidation, fluoride's attack on Si, or any bond of Si or Ge but Si–O, and nothing tested HfO₂, ZrO₂, a low-k film or any III–V compound but AlN. For Si–N bonds, ωB97M-V's barriers are 38 kJ/mol (40%) too low on average against six etch rates of silicon nitride, and they wrongly make it faster than silica in dilute HF. Water's own path also runs in such a bath, so a barrier above water's doesn't mean that this etchant slows the step. In our own tests, three new searches in place of the one, with an earlier and less thorough way of following them up, moved 102 barriers by 4 kJ/mol (6%) on average, 13 of them by over 10, and by at most 26. Converging and vibrating the structures again in a triple-zeta basis on every atom moved 21 smaller cases' barriers by 1.2 kJ/mol (1.4%) on average, and by at most 4. The forces leave out the grid's response. Adding it, on a finer grid, moved 34 structures' free energies by 0.3 kJ/mol on average (0.4% of a typical barrier), and by at most 3.", "separate_reactants": {"about": "The zero of every level is the cluster alone at 1 mol/L, and the etchant together with its waters at 1 mol/L, each in the continuum.", "cluster": {"centre": "Si2", "centre's_charge": 1.74, "centre's_neighbours": [{"atoms": "Si2–N6", "group": "NH(Si), which leaves", "length_ang": 1.727, "bond_order": 0.76, "charge": -1.2, "hydrogen_bonds_accepted": 0}, {"atoms": "Si2–N1", "group": "NH₂", "length_ang": 1.717, "bond_order": 0.82, "charge": -1.05, "hydrogen_bonds_accepted": 0, "angle_from_the_leaving_atom": 105}, {"atoms": "Si2–N3", "group": "NH₂", "length_ang": 1.723, "bond_order": 0.78, "charge": -1.05, "hydrogen_bonds_accepted": 0, "angle_from_the_leaving_atom": 103}, {"atoms": "Si2–N4", "group": "NH(Si)", "length_ang": 1.727, "bond_order": 0.76, "charge": -1.2, "hydrogen_bonds_accepted": 0, "angle_from_the_leaving_atom": 118}], "highest_filled_eV": -9.36, "lowest_empty_eV": 0.837}, "etchant_with_its_waters": {"molecules": "H₃PO₄ + 4 H₂O", "highest_filled_eV": -11.133}}, "mechanism": "associative: the centre takes a new group, and the bond breaks afterwards", "lowest_path_found": [{"point": "the reactants' complex", "molecules": "Si₃H₁₃N₄⁺ + H₂PO₄⁻ + 4 H₂O", "free_energy_at_25_C_kJ_per_mol": {"ωB97M-V": -13.9, "PBE0-D3(BJ)": -23.4, "r²SCAN-D4": -19.7, "LC-ωPBE-D3(BJ)": -20.3, "ωB97M-V in C-PCM": -7.8}, "energy_without_thermal_terms_by_ωB97M-V_kJ_per_mol": -78.7, "centre": "Si2", "centre's_charge": 1.77, "centre's_neighbours": [{"atoms": "Si2–N6", "group": "NH(Si), which leaves", "length_ang": 1.702, "bond_order": 0.81, "charge": -1.2, "hydrogen_bonds_accepted": 0}, {"atoms": "Si2–N1", "group": "NH₃", "length_ang": 1.837, "bond_order": 0.55, "charge": -0.81, "hydrogen_bonds_accepted": 0, "angle_from_the_leaving_atom": 105}, {"atoms": "Si2–N3", "group": "NH₂", "length_ang": 1.692, "bond_order": 0.87, "charge": -1.04, "hydrogen_bonds_accepted": 0, "angle_from_the_leaving_atom": 117}, {"atoms": "Si2–N4", "group": "NH(Si)", "length_ang": 1.698, "bond_order": 0.83, "charge": -1.19, "hydrogen_bonds_accepted": 0, "angle_from_the_leaving_atom": 112}]}, {"point": "saddle 1", "what": "Between the two ends of its descents, Si2–O16 forms.", "unstable_mode_per_cm": "46i", "that_mode_mostly_changes": ["Si2–O16"], "free_energy_at_25_C_kJ_per_mol": {"ωB97M-V": 17.4, "PBE0-D3(BJ)": 15.5, "r²SCAN-D4": 14.6, "LC-ωPBE-D3(BJ)": 14.6, "ωB97M-V in C-PCM": 23.6}, "energy_without_thermal_terms_by_ωB97M-V_kJ_per_mol": -57.8, "centre": "Si2", "centre's_charge": 1.75, "centre's_neighbours": [{"atoms": "Si2–N6", "group": "NH(Si), which leaves", "length_ang": 1.694, "bond_order": 0.82, "charge": -1.19, "hydrogen_bonds_accepted": 0}, {"atoms": "Si2–N1", "group": "NH₃", "length_ang": 1.869, "bond_order": 0.54, "charge": -0.78, "hydrogen_bonds_accepted": 0, "angle_from_the_leaving_atom": 103}, {"atoms": "Si2–N3", "group": "NH₂", "length_ang": 1.732, "bond_order": 0.79, "charge": -0.98, "hydrogen_bonds_accepted": 1, "angle_from_the_leaving_atom": 114}, {"atoms": "Si2–N4", "group": "NH(Si)", "length_ang": 1.703, "bond_order": 0.83, "charge": -1.18, "hydrogen_bonds_accepted": 0, "angle_from_the_leaving_atom": 115}, {"atoms": "Si2–O16", "group": "OH₂", "length_ang": 2.708, "bond_order": 0.09, "charge": -0.78, "hydrogen_bonds_accepted": 0, "angle_from_the_leaving_atom": 81}]}, {"point": "intermediate 1", "what": "an adduct", "molecules": "Si₃H₁₅N₄O⁺ + H₂PO₄⁻ + 3 H₂O", "free_energy_at_25_C_kJ_per_mol": {"ωB97M-V": 1.4, "PBE0-D3(BJ)": -4.6, "r²SCAN-D4": -8.3, "LC-ωPBE-D3(BJ)": -5.2, "ωB97M-V in C-PCM": 6.4}, "energy_without_thermal_terms_by_ωB97M-V_kJ_per_mol": -83.2, "centre": "Si2", "centre's_charge": 1.72, "centre's_neighbours": [{"atoms": "Si2–N6", "group": "NH(Si), which leaves", "length_ang": 1.73, "bond_order": 0.74, "charge": -1.2, "hydrogen_bonds_accepted": 0}, {"atoms": "Si2–N1", "group": "NH₃", "length_ang": 1.995, "bond_order": 0.43, "charge": -0.76, "hydrogen_bonds_accepted": 0, "angle_from_the_leaving_atom": 92}, {"atoms": "Si2–N3", "group": "NH₂", "length_ang": 1.751, "bond_order": 0.76, "charge": -0.98, "hydrogen_bonds_accepted": 1, "angle_from_the_leaving_atom": 116}, {"atoms": "Si2–N4", "group": "NH(Si)", "length_ang": 1.725, "bond_order": 0.79, "charge": -1.17, "hydrogen_bonds_accepted": 0, "angle_from_the_leaving_atom": 118}, {"atoms": "Si2–O16", "group": "OH₂", "length_ang": 1.918, "bond_order": 0.39, "charge": -0.71, "hydrogen_bonds_accepted": 0, "angle_from_the_leaving_atom": 93}]}, {"point": "saddle 2", "what": "Between the two ends of its descents, H31 moves from O9 to N3.", "unstable_mode_per_cm": "947i", "that_mode_mostly_changes": ["N3–H31", "O9–H31"], "free_energy_at_25_C_kJ_per_mol": {"ωB97M-V": 12.8, "PBE0-D3(BJ)": -0.4, "r²SCAN-D4": -5.4, "LC-ωPBE-D3(BJ)": -1.2, "ωB97M-V in C-PCM": 30.2}, "energy_without_thermal_terms_by_ωB97M-V_kJ_per_mol": -67.3, "centre": "Si2", "centre's_charge": 1.72, "centre's_neighbours": [{"atoms": "Si2–N6", "group": "NH(Si), which leaves", "length_ang": 1.736, "bond_order": 0.75, "charge": -1.18, "hydrogen_bonds_accepted": 1}, {"atoms": "Si2–N1", "group": "NH₃", "length_ang": 1.985, "bond_order": 0.44, "charge": -0.76, "hydrogen_bonds_accepted": 0, "angle_from_the_leaving_atom": 92}, {"atoms": "Si2–N3", "group": "NH₂", "length_ang": 1.793, "bond_order": 0.67, "charge": -0.89, "hydrogen_bonds_accepted": 1, "angle_from_the_leaving_atom": 114}, {"atoms": "Si2–N4", "group": "NH(Si)", "length_ang": 1.716, "bond_order": 0.83, "charge": -1.16, "hydrogen_bonds_accepted": 0, "angle_from_the_leaving_atom": 122}, {"atoms": "Si2–O16", "group": "OH₂", "length_ang": 1.884, "bond_order": 0.42, "charge": -0.71, "hydrogen_bonds_accepted": 0, "angle_from_the_leaving_atom": 93}], "other_changing_bonds": [{"atoms": "N3–H31", "length_ang": 1.314, "bond_order": 0.4}, {"atoms": "O9–H31", "length_ang": 1.198, "bond_order": 0.44}]}, {"point": "intermediate 2", "what": "an adduct", "molecules": "Si₃H₁₆N₄O²⁺ + HPO₄²⁻ + 3 H₂O", "free_energy_at_25_C_kJ_per_mol": {"ωB97M-V": 11.8, "PBE0-D3(BJ)": 2.1, "r²SCAN-D4": -2.2, "LC-ωPBE-D3(BJ)": -0.2, "ωB97M-V in C-PCM": 27.9}, "energy_without_thermal_terms_by_ωB97M-V_kJ_per_mol": -75.8, "centre": "Si2", "centre's_charge": 1.73, "centre's_neighbours": [{"atoms": "Si2–N6", "group": "NH(Si), which leaves", "length_ang": 1.713, "bond_order": 0.8, "charge": -1.2, "hydrogen_bonds_accepted": 0}, {"atoms": "Si2–N1", "group": "NH₃", "length_ang": 1.963, "bond_order": 0.46, "charge": -0.77, "hydrogen_bonds_accepted": 0, "angle_from_the_leaving_atom": 92}, {"atoms": "Si2–N3", "group": "NH₃", "length_ang": 1.856, "bond_order": 0.57, "charge": -0.79, "hydrogen_bonds_accepted": 0, "angle_from_the_leaving_atom": 115}, {"atoms": "Si2–N4", "group": "NH(Si)", "length_ang": 1.709, "bond_order": 0.84, "charge": -1.17, "hydrogen_bonds_accepted": 0, "angle_from_the_leaving_atom": 127}, {"atoms": "Si2–O16", "group": "OH₂", "length_ang": 1.873, "bond_order": 0.43, "charge": -0.71, "hydrogen_bonds_accepted": 0, "angle_from_the_leaving_atom": 92}]}, {"point": "saddle 3", "what": "Between the two ends of its descents, H29 moves from O8 to O11 and H38 moves from O16 to O8.", "unstable_mode_per_cm": "666i", "that_mode_mostly_changes": ["O16–H38", "O8–H38"], "free_energy_at_25_C_kJ_per_mol": {"ωB97M-V": 7.9, "PBE0-D3(BJ)": -4.8, "r²SCAN-D4": -11.6, "LC-ωPBE-D3(BJ)": -6.4, "ωB97M-V in C-PCM": 24.4}, "energy_without_thermal_terms_by_ωB97M-V_kJ_per_mol": -70.9, "note": "By ωB97M-V, with the thermal terms, it lies under a neighbouring minimum, and so is no barrier from that side.", "centre": "Si2", "centre's_charge": 1.73, "centre's_neighbours": [{"atoms": "Si2–N6", "group": "NH(Si), which leaves", "length_ang": 1.721, "bond_order": 0.79, "charge": -1.19, "hydrogen_bonds_accepted": 0}, {"atoms": "Si2–N1", "group": "NH₃", "length_ang": 1.997, "bond_order": 0.44, "charge": -0.77, "hydrogen_bonds_accepted": 0, "angle_from_the_leaving_atom": 90}, {"atoms": "Si2–N3", "group": "NH₃", "length_ang": 1.869, "bond_order": 0.55, "charge": -0.78, "hydrogen_bonds_accepted": 0, "angle_from_the_leaving_atom": 116}, {"atoms": "Si2–N4", "group": "NH(Si)", "length_ang": 1.714, "bond_order": 0.82, "charge": -1.17, "hydrogen_bonds_accepted": 0, "angle_from_the_leaving_atom": 127}, {"atoms": "Si2–O16", "group": "OH", "length_ang": 1.799, "bond_order": 0.51, "charge": -0.79, "hydrogen_bonds_accepted": 1, "angle_from_the_leaving_atom": 94}], "other_changing_bonds": [{"atoms": "O8–H29", "length_ang": 1.06, "bond_order": 0.59}, {"atoms": "O8–H38", "length_ang": 1.193, "bond_order": 0.44}, {"atoms": "O11–H29", "length_ang": 1.435, "bond_order": 0.25}, {"atoms": "O16–H38", "length_ang": 1.221, "bond_order": 0.4}]}, {"point": "intermediate 3", "what": "an adduct", "molecules": "Si₃H₁₅N₄O⁺ + H₂PO₄⁻ + 3 H₂O", "free_energy_at_25_C_kJ_per_mol": {"ωB97M-V": -48.3, "PBE0-D3(BJ)": -56.3, "r²SCAN-D4": -58.2, "LC-ωPBE-D3(BJ)": -58.8, "ωB97M-V in C-PCM": -39.1}, "energy_without_thermal_terms_by_ωB97M-V_kJ_per_mol": -132.4, "centre": "Si2", "centre's_charge": 1.74, "centre's_neighbours": [{"atoms": "Si2–N6", "group": "NH(Si), which leaves", "length_ang": 1.758, "bond_order": 0.7, "charge": -1.18, "hydrogen_bonds_accepted": 1}, {"atoms": "Si2–N1", "group": "NH₃", "length_ang": 1.988, "bond_order": 0.44, "charge": -0.77, "hydrogen_bonds_accepted": 0, "angle_from_the_leaving_atom": 90}, {"atoms": "Si2–N3", "group": "NH₃", "length_ang": 1.992, "bond_order": 0.43, "charge": -0.76, "hydrogen_bonds_accepted": 0, "angle_from_the_leaving_atom": 91}, {"atoms": "Si2–N4", "group": "NH(Si)", "length_ang": 1.73, "bond_order": 0.79, "charge": -1.17, "hydrogen_bonds_accepted": 0, "angle_from_the_leaving_atom": 120}, {"atoms": "Si2–O8", "group": "OH", "length_ang": 1.652, "bond_order": 0.76, "charge": -0.93, "hydrogen_bonds_accepted": 0, "angle_from_the_leaving_atom": 117}]}, {"point": "saddle 4", "what": "Between the two ends of its descents, H21 moves from O13 to N6.", "unstable_mode_per_cm": "931i", "that_mode_mostly_changes": ["O13–H21", "N6–H21"], "free_energy_at_25_C_kJ_per_mol": {"ωB97M-V": -22.3, "PBE0-D3(BJ)": -35.1, "r²SCAN-D4": -39.4, "LC-ωPBE-D3(BJ)": -37.3, "ωB97M-V in C-PCM": -7.4}, "energy_without_thermal_terms_by_ωB97M-V_kJ_per_mol": -102.2, "note": "By ωB97M-V, with the thermal terms, it lies under a neighbouring minimum, and so is no barrier from that side.", "centre": "Si2", "centre's_charge": 1.74, "centre's_neighbours": [{"atoms": "Si2–N6", "group": "NH₂(Si), which leaves", "length_ang": 1.803, "bond_order": 0.62, "charge": -1.07, "hydrogen_bonds_accepted": 0}, {"atoms": "Si2–N1", "group": "NH₃", "length_ang": 1.964, "bond_order": 0.46, "charge": -0.76, "hydrogen_bonds_accepted": 0, "angle_from_the_leaving_atom": 91}, {"atoms": "Si2–N3", "group": "NH₃", "length_ang": 1.984, "bond_order": 0.45, "charge": -0.77, "hydrogen_bonds_accepted": 0, "angle_from_the_leaving_atom": 90}, {"atoms": "Si2–N4", "group": "NH(Si)", "length_ang": 1.721, "bond_order": 0.82, "charge": -1.17, "hydrogen_bonds_accepted": 0, "angle_from_the_leaving_atom": 119}, {"atoms": "Si2–O8", "group": "OH", "length_ang": 1.655, "bond_order": 0.75, "charge": -0.9, "hydrogen_bonds_accepted": 1, "angle_from_the_leaving_atom": 114}], "other_changing_bonds": [{"atoms": "N6–H21", "length_ang": 1.26, "bond_order": 0.45}, {"atoms": "O13–H21", "length_ang": 1.25, "bond_order": 0.39}]}, {"point": "intermediate 4", "what": "an adduct", "molecules": "Si₃H₁₆N₄O²⁺ + HPO₄²⁻ + 3 H₂O", "free_energy_at_25_C_kJ_per_mol": {"ωB97M-V": -13.1, "PBE0-D3(BJ)": -21.4, "r²SCAN-D4": -24.6, "LC-ωPBE-D3(BJ)": -27.2, "ωB97M-V in C-PCM": 13.2}, "energy_without_thermal_terms_by_ωB97M-V_kJ_per_mol": -110.4, "centre": "Si2", "centre's_charge": 1.74, "centre's_neighbours": [{"atoms": "Si2–N6", "group": "NH₂(Si), which leaves", "length_ang": 1.942, "bond_order": 0.48, "charge": -0.94, "hydrogen_bonds_accepted": 0}, {"atoms": "Si2–N1", "group": "NH₃", "length_ang": 1.963, "bond_order": 0.47, "charge": -0.77, "hydrogen_bonds_accepted": 0, "angle_from_the_leaving_atom": 173}, {"atoms": "Si2–N3", "group": "NH₃", "length_ang": 1.848, "bond_order": 0.57, "charge": -0.8, "hydrogen_bonds_accepted": 0, "angle_from_the_leaving_atom": 89}, {"atoms": "Si2–N4", "group": "NH(Si)", "length_ang": 1.712, "bond_order": 0.83, "charge": -1.17, "hydrogen_bonds_accepted": 0, "angle_from_the_leaving_atom": 95}, {"atoms": "Si2–O8", "group": "OH", "length_ang": 1.652, "bond_order": 0.75, "charge": -0.88, "hydrogen_bonds_accepted": 1, "angle_from_the_leaving_atom": 85}]}, {"point": "saddle 5", "what": "Between the two ends of its descents, H20 moves from N3 to O9.", "unstable_mode_per_cm": "960i", "that_mode_mostly_changes": ["N3–H20", "O9–H20"], "free_energy_at_25_C_kJ_per_mol": {"ωB97M-V": -16.9, "PBE0-D3(BJ)": -27.0, "r²SCAN-D4": -32.4, "LC-ωPBE-D3(BJ)": -30.4, "ωB97M-V in C-PCM": 5.3}, "energy_without_thermal_terms_by_ωB97M-V_kJ_per_mol": -100.2, "note": "By ωB97M-V, with the thermal terms, it lies under a neighbouring minimum, and so is no barrier from that side.", "centre": "Si2", "centre's_charge": 1.74, "centre's_neighbours": [{"atoms": "Si2–N6", "group": "NH₂(Si), which leaves", "length_ang": 1.963, "bond_order": 0.46, "charge": -0.94, "hydrogen_bonds_accepted": 0}, {"atoms": "Si2–N1", "group": "NH₃", "length_ang": 1.977, "bond_order": 0.46, "charge": -0.77, "hydrogen_bonds_accepted": 0, "angle_from_the_leaving_atom": 174}, {"atoms": "Si2–N3", "group": "NH₂", "length_ang": 1.794, "bond_order": 0.65, "charge": -0.9, "hydrogen_bonds_accepted": 1, "angle_from_the_leaving_atom": 90}, {"atoms": "Si2–N4", "group": "NH(Si)", "length_ang": 1.719, "bond_order": 0.81, "charge": -1.17, "hydrogen_bonds_accepted": 0, "angle_from_the_leaving_atom": 93}, {"atoms": "Si2–O8", "group": "OH", "length_ang": 1.662, "bond_order": 0.72, "charge": -0.88, "hydrogen_bonds_accepted": 1, "angle_from_the_leaving_atom": 86}], "other_changing_bonds": [{"atoms": "N3–H20", "length_ang": 1.304, "bond_order": 0.41}, {"atoms": "O9–H20", "length_ang": 1.208, "bond_order": 0.43}]}, {"point": "intermediate 5", "what": "an adduct", "molecules": "Si₃H₁₅N₄O⁺ + H₂PO₄⁻ + 3 H₂O", "free_energy_at_25_C_kJ_per_mol": {"ωB97M-V": -25.4, "PBE0-D3(BJ)": -31.4, "r²SCAN-D4": -33.4, "LC-ωPBE-D3(BJ)": -35.5, "ωB97M-V in C-PCM": -11.3}, "energy_without_thermal_terms_by_ωB97M-V_kJ_per_mol": -118.2, "centre": "Si2", "centre's_charge": 1.74, "centre's_neighbours": [{"atoms": "Si2–N6", "group": "NH₂(Si), which leaves", "length_ang": 2.012, "bond_order": 0.42, "charge": -0.92, "hydrogen_bonds_accepted": 0}, {"atoms": "Si2–N1", "group": "NH₃", "length_ang": 1.979, "bond_order": 0.44, "charge": -0.76, "hydrogen_bonds_accepted": 0, "angle_from_the_leaving_atom": 176}, {"atoms": "Si2–N3", "group": "NH₂", "length_ang": 1.739, "bond_order": 0.78, "charge": -1.0, "hydrogen_bonds_accepted": 1, "angle_from_the_leaving_atom": 89}, {"atoms": "Si2–N4", "group": "NH(Si)", "length_ang": 1.74, "bond_order": 0.72, "charge": -1.19, "hydrogen_bonds_accepted": 0, "angle_from_the_leaving_atom": 91}, {"atoms": "Si2–O8", "group": "OH", "length_ang": 1.65, "bond_order": 0.76, "charge": -0.89, "hydrogen_bonds_accepted": 1, "angle_from_the_leaving_atom": 91}]}, {"point": "saddle 6", "what": "Between the two ends of its descents, Si2–N6 breaks.", "unstable_mode_per_cm": "153i", "that_mode_mostly_changes": ["Si2–N6"], "free_energy_at_25_C_kJ_per_mol": {"ωB97M-V": -17.2, "PBE0-D3(BJ)": -21.2, "r²SCAN-D4": -25.1, "LC-ωPBE-D3(BJ)": -21.9, "ωB97M-V in C-PCM": -9.4}, "energy_without_thermal_terms_by_ωB97M-V_kJ_per_mol": -98.6, "centre": "Si2", "centre's_charge": 1.78, "centre's_neighbours": [{"atoms": "Si2–N6", "group": "NH₂(Si), which leaves", "length_ang": 2.509, "bond_order": 0.18, "charge": -0.98, "hydrogen_bonds_accepted": 0}, {"atoms": "Si2–N1", "group": "NH₃", "length_ang": 1.891, "bond_order": 0.51, "charge": -0.78, "hydrogen_bonds_accepted": 0, "angle_from_the_leaving_atom": 171}, {"atoms": "Si2–N3", "group": "NH₂", "length_ang": 1.731, "bond_order": 0.78, "charge": -0.99, "hydrogen_bonds_accepted": 1, "angle_from_the_leaving_atom": 80}, {"atoms": "Si2–N4", "group": "NH(Si)", "length_ang": 1.706, "bond_order": 0.81, "charge": -1.19, "hydrogen_bonds_accepted": 0, "angle_from_the_leaving_atom": 89}, {"atoms": "Si2–O8", "group": "OH", "length_ang": 1.628, "bond_order": 0.79, "charge": -0.92, "hydrogen_bonds_accepted": 0, "angle_from_the_leaving_atom": 82}]}, {"point": "the products' complex", "molecules": "Si₂H₁₂N₃O₂⁺ + HPO₄²⁻ + SiH₆N⁺ + 2 H₂O", "free_energy_at_25_C_kJ_per_mol": {"ωB97M-V": -71.8, "PBE0-D3(BJ)": -77.0, "r²SCAN-D4": -83.5, "LC-ωPBE-D3(BJ)": -85.4, "ωB97M-V in C-PCM": -45.2}, "energy_without_thermal_terms_by_ωB97M-V_kJ_per_mol": -158.0, "centre": "Si2", "centre's_charge": 1.78, "centre's_neighbours": [{"atoms": "Si2–N6", "group": "NH₃(Si), which leaves", "length_ang": 3.56, "bond_order": 0, "charge": -0.8, "hydrogen_bonds_accepted": 0}, {"atoms": "Si2–N1", "group": "NH₃", "length_ang": 1.964, "bond_order": 0.44, "charge": -0.76, "hydrogen_bonds_accepted": 0}, {"atoms": "Si2–N3", "group": "NH₃", "length_ang": 1.955, "bond_order": 0.47, "charge": -0.77, "hydrogen_bonds_accepted": 0}, {"atoms": "Si2–N4", "group": "NH(Si)", "length_ang": 1.75, "bond_order": 0.72, "charge": -1.18, "hydrogen_bonds_accepted": 1}, {"atoms": "Si2–O8", "group": "OH", "length_ang": 1.648, "bond_order": 0.75, "charge": -0.93, "hydrogen_bonds_accepted": 0}, {"atoms": "Si2–O16", "group": "OH", "length_ang": 1.668, "bond_order": 0.72, "charge": -0.91, "hydrogen_bonds_accepted": 0}]}], "net_reaction": {"about": "That bond's reaction with the neutral reagent, between separate molecules in the continuum with no explicit water, each at 1 mol/L but for water, which is pure. Against eight measured equilibria, ωB97M-V's net reactions are 28 kJ/mol (109%) too favourable for the four in which HF replaces a borate's OH, and 6 (47%) off on average for the rest.", "smiles": "N[Si](N)(N[SiH3])N[SiH3] + O >> N[SiH3] + N[Si](N)(O)N[SiH3]", "free_energy_at_25_C_kJ_per_mol": {"ωB97M-V": -39.1, "PBE0-D3(BJ)": -34.8, "r²SCAN-D4": -41.5, "LC-ωPBE-D3(BJ)": -33.9, "CCSD(T)": -37.4, "ωB97M-V in C-PCM": -44.4}, "energy_without_thermal_terms_by_ωB97M-V_kJ_per_mol": -22.1}, "other_saddles_or_held_points": {"about": "These are the structures' own B3LYP-D4 energies, with no thermal terms, above the reactants' complex. None is on the paths above.", "list": [{"between": ["intermediate 4", "an adduct"], "is_a_saddle": true, "energy_kJ_per_mol": 0.5, "changing_bonds_ang": ["O–H 1.24", "O–H 1.18"]}, {"between": ["the products' complex", "an adduct"], "is_a_saddle": true, "energy_kJ_per_mol": 4.5, "changing_bonds_ang": ["Si–N 2.54"]}, {"between": ["the products' complex", "intermediate 4"], "is_a_saddle": true, "energy_kJ_per_mol": 14.4, "changing_bonds_ang": ["Si–N 3.30"]}]}, "starts_in_the_search": 9677, "series": ["Si(NH₂)–NHSiH₃, with NH₂ or NHSiH₃ on the centre, in which what changes is the number of NHSiH₃ groups on the centre", "Si(NHSiH₃)(NH₂)₂–NHSiH₃ with each etchant"], "structures_ang": {"the separate cluster": ["N -2.078 -1.458 -0.126", "Si -0.740 -0.382 -0.084", "N -0.831 1.268 -0.572", "N 0.408 -1.050 -1.188", "Si 1.712 -0.251 -1.990", "N -0.308 -0.267 1.584", "Si 0.581 0.983 2.375", "H -2.837 -1.350 0.543", "H -2.434 -1.792 -1.020", "H -0.946 1.498 -1.558", "H -1.343 1.936 0.000", "H 0.391 -2.064 -1.290", "H 2.580 0.507 -1.050", "H 2.537 -1.284 -2.667", "H 1.243 0.717 -3.017", "H -0.499 -1.092 2.153", "H 1.868 1.288 1.695", "H -0.177 2.261 2.452", "H 0.874 0.532 3.760"], "the reactants' complex": ["N 0.272 0.480 -1.960", "Si 1.537 -0.519 -1.080", "N 2.765 -0.667 -2.236", "N 2.047 0.374 0.271", "Si 3.055 1.783 0.322", "N 0.743 -1.951 -0.620", "Si 0.827 -3.525 -1.335", "O -2.998 2.050 3.175", "O -3.637 0.261 1.318", "P -2.429 -0.177 0.374", "O -1.630 1.045 -0.032", "O -1.499 -1.129 1.270", "O -2.995 -1.025 -0.723", "O 0.303 0.075 2.795", "O -1.758 -1.151 -3.151", "O -0.596 2.488 1.954", "H -0.860 -0.662 1.889", "H -0.434 0.829 -1.261", "H 2.564 -0.785 -3.227", "H 3.670 -1.063 -1.991", "H 1.640 0.095 1.169", "H 2.755 2.528 1.568", "H 4.505 1.454 0.309", "H 2.781 2.644 -0.857", "H 0.007 -1.844 0.089", "H 0.157 -4.477 -0.417", "H 2.239 -3.933 -1.539", "H 0.150 -3.599 -2.659", "H -3.599 2.811 3.166", "H -2.138 2.390 2.830", "H -3.406 0.942 2.021", "H -0.295 -0.088 -2.626", "H 0.653 1.291 -2.458", "H 0.089 1.029 2.650", "H 0.228 -0.074 3.750", "H -1.477 -2.069 -3.285", "H -2.215 -1.148 -2.270", "H -0.097 3.272 1.679", "H -0.926 2.043 1.125"], "saddle 1": ["N -1.445 -0.615 2.469", "Si -0.839 0.422 1.036", "N -1.697 -0.430 -0.204", "N -1.294 1.976 1.562", "Si -1.106 3.578 0.906", "N 0.828 0.124 1.037", "Si 2.066 0.940 1.925", "O -1.290 0.389 -3.207", "O -0.403 -2.652 -0.964", "P 0.849 -2.342 -1.915", "O 0.387 -1.747 -3.213", "O 1.372 -3.825 -2.255", "O 1.895 -1.588 -1.135", "O -0.376 -3.197 1.822", "O 2.474 0.999 -1.695", "O -0.145 1.861 -1.150", "H 1.833 -4.259 -1.517", "H -2.466 -0.636 2.587", "H -2.619 -0.772 0.076", "H -1.800 0.042 -1.103", "H -1.863 1.979 2.410", "H 0.304 3.935 0.640", "H -1.605 4.475 1.985", "H -1.931 3.846 -0.295", "H 1.175 -0.537 0.327", "H 3.273 0.077 1.931", "H 1.613 1.171 3.320", "H 2.443 2.261 1.358", "H -1.320 0.762 -4.100", "H -0.672 -0.387 -3.260", "H -0.909 -1.806 -0.683", "H -1.121 -1.600 2.329", "H -1.053 -0.303 3.365", "H -0.257 -3.131 0.851", "H 0.525 -3.237 2.179", "H 2.300 0.032 -1.566", "H 2.645 1.101 -2.643", "H -0.574 1.475 -1.946", "H 0.803 1.623 -1.266"], "intermediate 1": ["N -1.380 -0.417 3.073", "Si -0.775 0.285 1.306", "N -1.856 -0.840 0.510", "N -1.162 1.892 1.797", "Si -0.980 3.362 0.898", "N 0.837 -0.284 1.574", "Si 2.037 0.437 2.571", "O -1.671 0.099 -2.477", "O -0.528 -2.926 -0.584", "P 0.671 -2.565 -1.566", "O 0.156 -1.861 -2.797", "O 1.132 -4.022 -2.068", "O 1.787 -1.895 -0.811", "O 1.549 0.171 -3.992", "O 2.092 0.741 -1.321", "O -0.329 0.994 -0.420", "H 1.599 -4.542 -1.392", "H -2.367 -0.231 3.283", "H -2.585 -1.273 1.076", "H -2.286 -0.528 -0.361", "H -1.535 2.026 2.735", "H -1.855 3.447 -0.299", "H 0.416 3.624 0.468", "H -1.382 4.455 1.823", "H 1.209 -0.875 0.820", "H 3.158 -0.519 2.757", "H 1.444 0.765 3.895", "H 2.613 1.701 2.033", "H -1.044 -0.648 -2.670", "H -1.653 0.669 -3.261", "H -0.996 -2.131 -0.145", "H -1.249 -1.432 3.125", "H -0.839 -0.023 3.849", "H 1.047 -0.595 -3.616", "H 0.879 0.714 -4.435", "H 2.118 -0.231 -1.129", "H 1.966 0.758 -2.297", "H -0.881 0.747 -1.226", "H 0.642 0.954 -0.728"], "saddle 2": ["N -1.464 -0.340 2.489", "Si -0.746 0.445 0.814", "N -1.750 -0.709 -0.122", "N -1.265 2.004 1.310", "Si -1.091 3.511 0.463", "N 0.849 -0.145 1.166", "Si 1.959 0.567 2.288", "O -1.322 0.471 -3.022", "O -0.317 -2.549 -1.055", "P 0.858 -2.205 -2.032", "O 0.338 -1.562 -3.298", "O 1.501 -3.649 -2.396", "O 1.973 -1.468 -1.323", "O 0.475 -3.082 1.587", "O 2.235 1.140 -1.644", "O -0.210 1.197 -0.829", "H 0.902 -4.221 -2.903", "H -1.006 0.041 3.324", "H -2.485 -1.186 0.405", "H -2.206 -0.297 -0.940", "H -1.710 2.094 2.222", "H 0.321 3.850 0.161", "H -1.628 4.552 1.380", "H -1.868 3.572 -0.800", "H 1.321 -0.539 0.337", "H 3.072 -0.382 2.538", "H 1.237 0.838 3.556", "H 2.548 1.850 1.816", "H -0.709 -0.303 -3.206", "H -1.195 1.097 -3.751", "H -0.998 -1.659 -0.631", "H -2.470 -0.182 2.618", "H -1.316 -1.355 2.526", "H 0.191 -3.104 0.648", "H 0.710 -2.139 1.693", "H 2.260 0.141 -1.579", "H 2.919 1.462 -1.038", "H -0.690 0.987 -1.707", "H 0.778 1.256 -1.066"], "intermediate 2": ["N -1.155 -0.421 2.491", "Si -0.598 0.548 0.876", "N -1.702 -0.602 -0.075", "N -1.263 2.019 1.435", "Si -1.306 3.555 0.623", "N 1.024 0.024 1.052", "Si 2.153 0.150 2.345", "O -1.361 0.499 -2.895", "O -0.010 -2.455 -1.035", "P 1.056 -2.000 -2.041", "O 0.433 -1.367 -3.279", "O 1.850 -3.348 -2.524", "O 2.160 -1.164 -1.405", "O -0.118 -3.048 1.621", "O 2.199 1.448 -1.651", "O -0.225 1.351 -0.775", "H 1.263 -3.989 -2.959", "H -0.688 -0.076 3.336", "H -2.420 -1.080 0.478", "H -2.197 -0.146 -0.851", "H -1.663 2.031 2.373", "H 0.042 4.061 0.264", "H -1.917 4.505 1.589", "H -2.142 3.543 -0.603", "H 1.454 -0.331 0.184", "H 2.858 -1.139 2.571", "H 1.421 0.526 3.581", "H 3.193 1.183 2.092", "H -0.685 -0.224 -3.107", "H -1.352 1.113 -3.644", "H -1.093 -1.364 -0.520", "H -2.161 -0.387 2.692", "H -0.886 -1.417 2.384", "H -0.652 -3.854 1.682", "H 0.010 -2.901 0.649", "H 2.187 1.739 -2.576", "H 2.270 0.447 -1.680", "H -0.725 1.102 -1.635", "H 0.748 1.469 -1.063"], "saddle 3": ["N -1.281 -0.417 2.424", "Si -0.657 0.556 0.795", "N -1.763 -0.617 -0.150", "N -1.356 2.013 1.366", "Si -1.412 3.526 0.517", "N 0.949 0.004 1.070", "Si 2.010 0.043 2.422", "O -0.997 0.622 -2.988", "O 0.013 -2.435 -1.111", "P 1.122 -1.969 -2.056", "O 0.543 -1.312 -3.315", "O 1.923 -3.303 -2.555", "O 2.201 -1.142 -1.379", "O -0.229 -3.072 1.531", "O 2.261 1.508 -1.627", "O -0.264 1.300 -0.794", "H 1.343 -3.944 -2.998", "H -0.849 -0.067 3.284", "H -2.458 -1.131 0.400", "H -2.285 -0.144 -0.895", "H -1.770 2.031 2.297", "H -2.230 3.477 -0.721", "H -0.070 4.053 0.165", "H -2.053 4.493 1.447", "H 1.428 -0.297 0.208", "H 2.583 -1.295 2.726", "H 1.257 0.517 3.611", "H 3.157 0.965 2.198", "H -0.350 -0.197 -3.173", "H -0.788 1.315 -3.635", "H -1.144 -1.344 -0.618", "H -2.294 -0.379 2.582", "H -1.014 -1.413 2.333", "H -0.055 -2.899 0.571", "H -0.759 -3.882 1.546", "H 2.932 1.831 -1.008", "H 2.332 0.512 -1.596", "H -0.676 0.999 -1.903", "H 0.698 1.497 -0.971"], "intermediate 3": ["N 1.270 1.479 -0.526", "Si 1.544 0.132 0.910", "N 1.781 -1.171 2.399", "N 3.264 0.204 0.729", "Si 4.343 1.074 -0.313", "N 0.611 -1.046 -0.003", "Si 1.271 -2.434 -0.810", "O 0.716 1.069 1.989", "O -3.480 2.454 -0.316", "P -2.292 1.551 0.231", "O -1.497 0.942 -0.908", "O -1.481 2.384 1.186", "O -3.085 0.393 0.994", "O -4.872 1.195 -2.183", "O -1.608 -1.706 1.651", "O -2.866 -0.630 -2.590", "H 1.545 2.433 -0.272", "H 0.256 1.505 -0.747", "H 2.260 -0.746 3.200", "H 0.867 -1.479 2.744", "H -2.527 -0.408 1.238", "H 4.039 0.826 -1.747", "H 4.266 2.545 -0.108", "H 5.718 0.611 -0.014", "H -0.120 -0.586 -0.561", "H 0.159 -3.313 -1.247", "H 2.141 -3.166 0.143", "H 2.087 -2.092 -2.006", "H 3.787 -0.384 1.377", "H -3.025 -1.477 -2.148", "H 1.728 1.254 -1.414", "H 2.304 -2.019 2.161", "H -0.044 1.632 1.683", "H -4.048 1.998 -1.013", "H -2.302 -0.108 -1.956", "H -0.798 -1.592 1.092", "H -2.002 -2.543 1.363", "H -4.247 0.452 -2.386", "H -5.665 0.771 -1.821"], "saddle 4": ["N 0.567 -2.412 0.149", "Si 1.116 -0.548 0.434", "N 1.615 1.337 0.797", "N 2.764 -0.982 0.201", "Si 4.289 -0.146 0.282", "N 0.150 -0.014 -0.992", "Si 0.977 0.321 -2.536", "O 0.254 -0.584 1.846", "O -3.180 1.132 1.174", "P -1.963 2.017 1.000", "O -2.546 3.526 1.109", "O -0.884 1.831 2.057", "O -1.349 1.916 -0.422", "O -4.090 -0.260 -0.921", "O -2.507 -1.409 2.106", "O -1.981 -1.936 -1.287", "H 0.812 -2.999 0.953", "H 0.988 -2.853 -0.676", "H 0.771 1.832 1.143", "H 2.291 1.423 1.564", "H -0.577 0.970 -0.690", "H 4.369 0.950 -0.716", "H 5.347 -1.146 0.011", "H 4.506 0.463 1.620", "H -0.601 -0.713 -1.183", "H 2.002 1.355 -2.279", "H -0.045 0.815 -3.483", "H 1.606 -0.915 -3.050", "H 2.916 -1.965 -0.025", "H -2.778 -1.349 -1.200", "H -0.451 -2.488 0.018", "H 1.986 1.883 0.013", "H -0.150 0.287 2.113", "H -3.771 0.312 -0.169", "H -4.207 0.346 -1.668", "H -2.801 -0.521 1.798", "H -1.535 -1.347 2.043", "H -2.049 -2.340 -2.164", "H -1.860 4.209 1.030"], "intermediate 4": ["N -0.405 2.135 1.163", "Si -0.820 0.488 0.180", "N 0.291 1.119 -1.156", "N -2.473 0.910 0.044", "Si -3.776 0.350 -0.965", "N -0.993 -1.187 -0.788", "Si -1.640 -2.594 0.154", "O -0.115 -0.421 1.365", "O 2.760 0.245 -0.525", "P 2.738 -1.296 -0.552", "O 4.078 -1.930 -0.819", "O 2.332 -1.773 0.959", "O 1.601 -1.786 -1.464", "O 2.502 1.797 1.608", "O 0.695 -0.471 -3.619", "O 1.075 0.551 3.545", "H -0.710 2.991 0.687", "H 0.613 2.229 1.334", "H 0.252 2.135 -1.281", "H 1.308 0.865 -0.923", "H 0.002 -1.459 -1.052", "H -4.165 -1.046 -0.638", "H -3.381 0.363 -2.397", "H -4.927 1.252 -0.743", "H -1.463 -1.098 -1.697", "H -2.541 -2.110 1.215", "H -2.379 -3.437 -0.810", "H -0.482 -3.321 0.702", "H -2.752 1.729 0.585", "H 0.225 -0.037 2.221", "H -0.851 2.152 2.088", "H 0.142 0.702 -2.092", "H 1.452 -1.414 1.202", "H 2.694 1.191 0.834", "H 3.258 2.397 1.681", "H 1.405 -0.044 -4.119", "H 1.154 -0.990 -2.904", "H 1.533 -0.182 3.985", "H 1.762 0.998 2.991"], "saddle 5": ["N -0.377 2.030 0.891", "Si -0.821 0.358 -0.066", "N 0.322 0.871 -1.350", "N -2.490 0.755 -0.179", "Si -3.515 1.908 0.618", "N -1.058 -1.359 -0.985", "Si -1.771 -2.702 -0.010", "O -0.176 -0.538 1.176", "O 2.606 0.010 -0.764", "P 2.653 -1.562 -0.691", "O 4.046 -2.087 -0.857", "O 2.207 -1.927 0.825", "O 1.584 -2.119 -1.623", "O 2.528 1.636 1.419", "O 0.757 -0.872 -3.880", "O 0.993 0.492 3.360", "H -0.633 2.887 0.388", "H 0.646 2.083 1.048", "H 0.398 1.882 -1.487", "H 1.520 0.448 -1.059", "H -0.099 -1.680 -1.275", "H -3.250 3.301 0.171", "H -3.307 1.877 2.088", "H -4.917 1.552 0.299", "H -1.572 -1.240 -1.867", "H -2.754 -2.147 0.940", "H -2.445 -3.609 -0.966", "H -0.667 -3.400 0.671", "H -3.031 0.152 -0.799", "H 0.149 -0.130 2.022", "H -0.793 2.102 1.826", "H 0.159 0.461 -2.278", "H 1.320 -1.546 1.030", "H 2.707 1.023 0.662", "H 3.292 2.227 1.478", "H 1.505 -0.452 -4.331", "H 1.158 -1.340 -3.103", "H 1.413 -0.236 3.844", "H 1.710 0.892 2.813"], "intermediate 5": ["N -1.243 2.471 0.212", "Si -1.020 0.587 -0.348", "N -0.182 1.123 -1.774", "N -2.737 0.310 -0.359", "Si -3.768 0.063 -1.723", "N -0.668 -1.318 -0.892", "Si -1.563 -2.574 0.050", "O -0.212 0.358 1.072", "O 1.087 -1.801 1.615", "P 2.377 -2.266 0.975", "O 2.671 -3.729 1.012", "O 2.361 -1.813 -0.573", "O 3.613 -1.487 1.623", "O 3.371 1.132 1.527", "O 2.520 0.805 -1.088", "O 1.068 2.027 2.779", "H -1.815 3.015 -0.441", "H -0.350 2.964 0.313", "H -0.306 2.085 -2.086", "H 0.300 -0.490 1.259", "H 0.346 -1.504 -0.859", "H -3.016 -0.728 -2.728", "H -4.204 1.329 -2.376", "H -4.989 -0.674 -1.313", "H -0.915 -1.433 -1.882", "H -1.835 -2.102 1.416", "H -2.822 -2.817 -0.686", "H -0.746 -3.805 0.052", "H -3.226 0.690 0.456", "H 0.514 1.442 2.204", "H -1.705 2.534 1.125", "H -0.149 0.517 -2.593", "H 2.467 -0.832 -0.745", "H 3.070 1.166 0.591", "H 3.505 -0.482 1.654", "H 3.084 1.056 -1.836", "H 1.583 1.011 -1.363", "H 0.930 1.699 3.680", "H 2.604 1.469 2.049"], "saddle 6": ["N -1.117 2.365 0.388", "Si -1.342 0.664 -0.406", "N -0.184 0.935 -1.664", "N -3.008 0.739 -0.768", "Si -3.880 0.266 -2.185", "N -1.271 -1.629 -1.422", "Si -2.086 -2.785 -0.373", "O -0.946 -0.175 0.932", "O 2.289 0.268 -0.733", "P 2.258 -1.226 -0.133", "O 3.787 -1.490 0.193", "O 1.446 -1.208 1.154", "O 1.793 -2.190 -1.179", "O 1.673 2.428 1.145", "O 4.710 -0.119 2.253", "O 2.178 0.484 3.086", "H -1.346 3.152 -0.229", "H -0.128 2.485 0.704", "H -0.064 1.909 -1.949", "H 1.392 0.529 -1.125", "H -0.257 -1.813 -1.446", "H -4.290 -1.164 -2.172", "H -3.021 0.472 -3.376", "H -5.104 1.096 -2.284", "H -1.585 -1.667 -2.396", "H -3.271 -2.169 0.263", "H -2.544 -3.966 -1.151", "H -1.125 -3.228 0.659", "H -3.593 1.099 -0.010", "H 1.845 -0.198 2.440", "H -1.703 2.471 1.224", "H -0.252 0.364 -2.504", "H -0.038 -0.591 1.032", "H 1.764 1.912 1.975", "H 5.168 0.692 1.983", "H 4.158 -0.958 0.966", "H 3.871 0.182 2.681", "H 1.802 0.253 3.949", "H 2.022 1.810 0.475"], "the products' complex": ["N 3.335 0.425 -0.889", "Si 1.788 0.147 0.289", "N 0.268 -0.028 1.506", "N 1.665 -1.524 -0.217", "Si 1.117 -2.943 0.638", "N -0.625 -0.951 -2.087", "Si -0.182 0.276 -3.364", "O 1.003 1.281 -0.613", "O -2.156 -0.012 -0.116", "P -2.571 1.475 -0.091", "O -1.323 2.364 -0.008", "O -3.389 1.684 1.314", "O -3.552 1.858 -1.163", "O -0.230 2.752 2.408", "O -3.037 -1.786 1.720", "O 2.809 0.578 1.536", "H 3.649 1.399 -0.833", "H 4.142 -0.156 -0.643", "H -0.617 -0.210 0.996", "H 0.357 -0.726 2.250", "H -3.838 -1.410 2.114", "H 1.739 -4.122 -0.005", "H 1.491 -2.894 2.075", "H -0.362 -3.062 0.569", "H -1.303 -0.564 -1.344", "H -0.736 1.573 -2.952", "H -0.820 -0.213 -4.604", "H 1.287 0.270 -3.479", "H 2.350 -1.790 -0.927", "H 0.110 1.656 -0.357", "H 3.123 0.249 -1.876", "H 0.114 0.873 1.993", "H -2.844 1.496 2.096", "H 0.208 -1.258 -1.540", "H -1.053 -1.798 -2.481", "H -0.704 2.716 1.533", "H -0.925 2.898 3.066", "H -2.752 -1.115 1.048", "H 2.464 0.591 2.439"]}, "run_times": ["search by a learned potential (OrbMol-v2) plus a model of solvation (39 atoms): 897 s on 32 vCPUs (AMD EPYC).", "convergence of saddles, with the descents to their ends, by B3LYP-D4 in C-PCM water, in PySCF, 9 runs (39 atoms): 931 to 1,695 s each on 16 vCPUs (AMD EPYC, Intel Xeon).", "relaxation of the lowest candidates by B3LYP-D4 in C-PCM water, in PySCF, 8 runs (39 atoms): 114 to 1,610 s each on 16 vCPUs (AMD EPYC, Intel Xeon).", "vibrations by B3LYP-D4 in C-PCM water, in PySCF, 26 runs (39 atoms): 782 to 2,080 s each on 32 vCPUs (AMD EPYC, Intel Xeon).", "def2-TZVPD single points in PySCF, in four functionals in SMD water, and in ωB97M-V also in C-PCM and a vacuum, 16 runs (39 atoms): 1,410 to 2,345 s each on 8 vCPUs (AMD EPYC, Intel Xeon).", "search by a learned potential (OrbMol-v2) plus a model of solvation, 3 runs (15 to 20 atoms): 139 to 636 s each on 16 vCPUs (AMD EPYC, Intel Xeon).", "relaxation of the lowest candidates by B3LYP-D4 in C-PCM water, in PySCF, 2 runs (19 to 20 atoms): 182 to 219 s each on 8 vCPUs (AMD EPYC).", "vibrations by B3LYP-D4 in C-PCM water, in PySCF, 3 runs (15 to 20 atoms): 123 to 343 s each on 16 vCPUs (AMD EPYC).", "search by a learned potential (OrbMol-v2) plus a model of solvation, 2 runs (3 to 7 atoms): 10 to 22 s each on 4 vCPUs (AMD EPYC).", "relaxation of the lowest candidates by B3LYP-D4 in C-PCM water, in PySCF, 3 runs (3 to 15 atoms): 17 to 186 s each on 4 vCPUs (AMD EPYC).", "vibrations by B3LYP-D4 in C-PCM water, in PySCF, 2 runs (3 to 7 atoms): 7 to 32 s each on 4 vCPUs (AMD EPYC).", "def2-TZVPD single points in PySCF, in four functionals in SMD water, and in ωB97M-V also in C-PCM and a vacuum, 5 runs (3 to 20 atoms): 18 to 464 s each on 4 vCPUs (AMD EPYC, Intel Xeon)."]}